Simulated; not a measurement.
{"formula": "KSeBr3", "space_group": "P2_1/m", "property": "electric field gradients and quadrupole couplings", "method": {"name": "r²SCAN+rVV10", "program": "dft", "known_error": "In our tests on 74 crystals, 83 quadrupole couplings of various elements lay typically 10% from the measured ones, and within 25% four times in five, though small ones can be far off."}, "notes": ["The gradients are for atoms at rest. Vzz is the tensor's principal value of largest size. A coupling is the size of eQVzz/h, for the isotope's tabulated quadrupole moment Q (Stone, IAEA, INDC(NDS)-0833, 2021). A site's number counts its element's sites in the structure's order.", "The remaining notes are on the crystal's structure and ground state.", "The gap of a halide in r²SCAN+rVV10 is typically 25 to 35% too narrow, by our tests."], "caution": "The crystal's structure or ground state is in some doubt; see the notes after the results.", "values": {"sites": {"K": {"Vzz_1e21_V_per_m2": 0.93, "asymmetry": 0.42, "isotope": "39K", "quadrupole_coupling_size_MHz": 1.36, "highest_NQR_line_MHz": 0.698}, "Se": {"Vzz_1e21_V_per_m2": -93.4, "asymmetry": 0.05}, "Br1": {"Vzz_1e21_V_per_m2": -40.7, "asymmetry": 0.62, "Vzz_axis": "at 90° to its shortest bond (to Se)", "isotope": "79Br", "quadrupole_coupling_size_MHz": 304, "highest_NQR_line_MHz": 161}, "Br2": {"Vzz_1e21_V_per_m2": 42.1, "asymmetry": 0.08, "Vzz_axis": "towards a neighbouring Se", "isotope": "79Br", "quadrupole_coupling_size_MHz": 314, "highest_NQR_line_MHz": 157}}}, "structure": {"cell": {"a": 5.046, "b": 8.397, "c": 7.52, "beta": 96.14}, "sites": [["K", "2e", 0.2258, 0.25, 0.6572], ["Se", "2a", 0, 0, 0], ["Br", "2e", 0.7363, 0.25, 0.0886], ["Br", "4f", 0.2709, 0.4999, 0.314]], "relaxed_in": "r²SCAN+rVV10", "starting_structure": "a calculated one from the Alexandria database"}, "ground_state": {"method": "r²SCAN+rVV10", "program": "dft", "energy_above_hull_meV_per_atom": 70, "magnetic_order": "none"}, "notes_on_the_results": {"notes": ["By Löwdin's projections, Br1's p orbital along the axis of Vzz holds 1.96 electrons, and the two across it 1.58 each on average; Br2's p orbital along the axis of Vzz holds 1.53 electrons, and the two across it 1.95 each on average. These counts move charge from anions to cations, so they compare only between sites with like neighbours, and to about 0.03 electron. In our tests such counts followed large changes of a gradient, but not always those of about 10%.", "The remaining notes are on the crystal's structure and ground state.", "Learned potentials relaxed some other structures of this formula and put them higher, and DFT didn't calculate them, so one may still be lower."]}, "run_times": {"this_property": ["r²SCAN+rVV10 single point with electric field gradients (10 atoms, 144 k-points): 11 s on 16 vCPUs (Intel Xeon).", "r²SCAN+rVV10 single point (10 atoms, 144 k-points): 8 s on 16 vCPUs (Intel Xeon).", "Together these used 5.1 vCPU-minutes."]}}